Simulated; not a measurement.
{"formula": "V5GeSi2", "space_group": "I4/mcm", "property": "relaxed structure and formation energy", "method": {"name": "r²SCAN", "program": "dft", "known_error": "On alloys and other crystals with few anions or none in our tests, it missed measured formation enthalpies by 0.05 eV per atom and volumes by 1.5% on average. Its competing phases and elements may have used any of our builds. Put on one zero, their energies agreed within 0.13 meV per atom in nine of ten, but about one magnetic run in fifty ended in another state."}, "notes": ["A learned potential took the relaxation's first steps, and DFT finished it. No distortion of lower symmetry was looked for, except any that an order of spins or orbitals brings, so the crystal may be unstable against one.", "The hull is built from a list of measured and predicted phases of these elements, in the same method. Most of those were relaxed by a learned potential and then loosely by DFT, which in a few left the potential's cell as it was.", "In our tests the cohesive energies of 22 transition metals missed by 0.4 eV per atom on average, and a compound carries its elements' errors in proportion.", "The states at the Fermi level are averaged over about 0.1 eV.", "A label such as V1 counts that element's sites, in the structure's order.", "The formation energy is relative to bcc V, diamond Ge and diamond Si.", "Our list of phases has no other structure of this formula, so none was compared."], "values": {"formation_energy_eV_per_atom": -0.532, "energy_above_hull_meV_per_atom": 33, "cohesive_energy_eV_per_atom": 5.1, "band_gap_eV": 0.0, "states_at_fermi_level_per_eV_per_atom": 0.54, "unenhanced_sommerfeld_coefficient_mJ_per_K2_per_mol_of_atoms": 1.27, "density_g_per_cm3": 6.01, "volume_Å3_per_atom": 13.24, "magnetic_order": "none", "dimensions_of_bonding": 3, "is_polar": false, "nearest_neighbours_Å": {"Si–Si": 2.33, "V–Si": 2.42, "V–Ge": 2.57}, "neighbours": {"V1": "4 Si at 2.42 Å, 2 Ge at 2.76 Å and 8 V at 2.85 Å", "V2": "3 Si (1 at 2.43 and 2 at 2.48 Å), 2 Ge at 2.57 Å and 11 V at 2.67 to 3.31 Å", "Ge": "10 V (8 at 2.57 and 2 at 2.76 Å)", "Si": "1 Si at 2.33 Å and 8 V (2 at 2.42, 2 at 2.43 and 4 at 2.48 Å)"}, "shortest_distances_of_other_pairs_Å": {"Ge–Si": 3.67}, "lowest_mixture_of_other_formulas": [{"formula": "V5Si3", "space_group": "I4/mcm", "share_of_atoms": 0.5, "formation_energy_eV_per_atom": -0.622, "structure_is_from": "the Materials Project"}, {"formula": "V5Ge2Si", "space_group": "I4/mcm", "share_of_atoms": 0.5, "formation_energy_eV_per_atom": -0.508, "structure_is_by_analogy": true}], "energy_above_that_mixture_meV_per_atom": 33}, "structure": {"cell": {"a": 6.197, "c": 11.032}, "sites": [["V", "4c", 0, 0, 0], ["V", "16l", 0.1642, 0.6642, 0.15], ["Ge", "4a", 0, 0, 0.25], ["Si", "8h", 0.367, 0.867, 0]], "relaxed_in": "r²SCAN", "before_relaxation": {"source": "a calculated one from the Alexandria database", "space_group": "I4/mcm", "cell": {"a": 6.223, "c": 11.122}, "sites": [["V", "4c", 0, 0, 0], ["V", "16l", 0.1634, 0.6634, 0.1502], ["Ge", "4a", 0, 0, 0.25], ["Si", "8h", 0.3664, 0.8664, 0]]}}, "notes_on_the_results": {"notes": ["The relaxed crystal is itself among the listed phases, one from Alexandria.", "No lower state came from starting with parallel or opposed spins."]}, "run_times": {"relaxation_and_ground_state": ["The learned potential PET-OMat, first guess at the structure, which DFT may not use (16 atoms): 8 s on 4 vCPUs (Intel Xeon).", "r²SCAN single point, 2 runs (16 atoms): 20 s (75 k-points, spin-polarised) and 24 s (432 k-points) on 4 vCPUs (Intel Xeon).", "r²SCAN relaxation (16 atoms, 200 k-points, 5 steps): 17 s on 16 vCPUs (Intel Xeon).", "r²SCAN single point, 7 runs (16 atoms, 200 k-points, light settings): from 8 s to 34 s (spin-polarised) on 4 vCPUs (AMD EPYC), summing to 2.8 min.", "r²SCAN single point, 8 runs (spin-polarised, light settings): from 11 s (16 atoms, 200 k-points) to 18 s (32 atoms, 100 k-points) on 16 vCPUs (AMD EPYC), summing to 1.8 min.", "r²SCAN single point with band energies (16 atoms, 200 k-points, bands at 112 k-points): 26 s on 4 vCPUs (Intel Xeon Platinum 8488C).", "Together these used 50 vCPU-minutes."]}}